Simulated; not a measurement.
{"step": "CCHCO* → CCHC* + O*", "face": "Ir(100)", "about": "Part of a network of reactions for the thermal atomic layer deposition of Ir on itself. The slab was cut from the crystal at rev-vdW-DF2's lattice (a = 3.859 Å), and is 7.7 Å thick, with its lowest 60% of atoms held. In rev-vdW-DF2 its surface energy is 22% above that of the lowest face that was tried, (111). In rev-vdW-DF2's tests of this slab with Cl, CO and an adatom, a finer k-mesh than the energies' moved an energy of adsorption by up to 0.009 eV (0.5%), a wider cell (where the site was the same) by 0.02 eV (0.9%), and more held layers by 0.06 eV (3.3%), where the percentages are of those energies' mean size. This face is as it was cut. A real clean Ir(100) takes on a denser, nearly hexagonal top layer, which many adsorbates undo, and which wasn't calculated.", "method": "Plane-wave PAW DFT in our DFT code. rev-vdW-DF2 made the structures and vibrations, from starts that learned potentials proposed, and r²SCAN+rVV10, optB88-vdW and RPBE are single points on those structures. optB88-vdW is close kin to rev-vdW-DF2, so their agreement shows little, and RPBE has no dispersion, so it binds large fragments too weakly. A star marks what is adsorbed. Each fragment is alone in its cell on a clean face, where a film that grows is crowded and rough. Energies are electronic, with no zero-point energy unless they say so. The slab is Ir80, with its lowest 48 atoms held, in a cell of 1.19 nm² by 25 Å, with a dipole correction. Its k-mesh is 2×2 shifted for structures and 3×3 shifted for energies, which are extrapolated from a Gaussian smearing of 0.2 eV. Each energy had a search for lower electronic states. rev-vdW-DF2's also tested for a magnet, and the other methods have spin only where it found one. Wavenumbers are with the slab held still, so by the reduced mass the stretch of a bond to one of its atoms is too low, by up to about half where that atom is much the lighter. Reactants and products are each at their lowest found, and apart, from runs that aren't among those timed here. Atoms count as bonded within 1.22 times the sum of their covalent radii plus 0.1 Å, and hollows of different stacking aren't told apart.", "search": "The learned potential PET-MAD began 18 scans and 40 guesses with the bonds half made, and refined the lowest, which it also tried at 24 other places. Another learned potential climbed from 32 copies of the lowest tops. DFT tried 2 of the lowest paths, and a lower one may exist. Moves between sites and conformers are taken to be faster than the step. One calculator jumped between all these structures, which is the likely cause of any warning on its trajectory's energy.", "known_errors": ["Against 15 barriers of small molecules on Ru, Rh, Ir and NiAl, derived from measurements (three are those of functionals that match molecular beams, one of them RPBE), the mean absolute error was 0.41 eV (46% of the mean size) in rev-vdW-DF2, 0.50 (55%) in r²SCAN+rVV10, 0.35 (39%) in optB88-vdW and 0.16 (18%) in RPBE. On average rev-vdW-DF2 put the 7 from the gas 0.56 eV (77%) too low, the 5 splittings on the surface 0.29 eV (31%) too low and the 3 recombinations 0.28 eV (22%) too high. In rev-vdW-DF2, 29 differences between them of over 0.2 eV (0.87 on average) were 58% off, and 86% had the right sign. So rev-vdW-DF2 missed our pass mark (0.2 eV and 25%, with differences under 50% off and 85% right in sign). RPBE met it. Trends between faces are barely tested. No measured case had a halogen, a precursor or a large ligand, or was on Mo or a silicide.", "A random 162 steps were searched again on PET-MAD alone, about three times as hard and from another seed. In rev-vdW-DF2 its top was over 0.1 eV lower (about 14% of a typical barrier) in 24, and that much higher in 11. Only 10 of the lower ones were converged saddles that lead to the products, and those were at most 0.5 eV lower.", "As a test of the program alone, VASP made r²SCAN+rVV10 single points on the same structures for 1099 steps of smaller fragments without spin. Its barriers differed from our DFT code's by a mean 0.004 eV (0.6% of their mean size), and by at most 0.03."], "outcome": "The top is a saddle that was converged on DFT's forces, with a negative curvature along its mode. DFT relaxations from its two sides gave the structures before and after it. Those could stop at 0.05 eV/Å, so either may be a shelf and no true minimum.", "top_above_the_reactants_eV": {"rev-vdW-DF2": 1.25, "r²SCAN+rVV10": 1.26, "optB88-vdW": 1.27, "RPBE": 1.54, "range": "0.29 eV, 22% of their mean size (0.02 eV without RPBE)"}, "reaction_energy_eV": {"rev-vdW-DF2": 0.72, "r²SCAN+rVV10": 0.62, "optB88-vdW": 0.69, "RPBE": 0.97, "range": "0.35 eV, 47% of their mean size (0.10 eV without RPBE)", "signs": "agree"}, "rates": {"about": "By transition-state theory, at kT/h over the highest in free energy of the top and the two sides, with no tunnelling, diffusion or count of equivalent paths. Where two fragments meet, a constant is per site, and is to be multiplied by both coverages. The adsorbate's atoms vibrate harmonically on a rigid slab, with imaginary modes and those under 50 cm⁻¹ raised to that, which understates the entropy of what is loosely bound.", "°C": [200, 300, 400], "forward": {"rev-vdW-DF2_zero_point_change_to_the_top_eV": -0.05, "rev-vdW-DF2_prefactor_over_the_top_at_300_°C_per_s": "9.6e+11", "log10_rate_constant_per_s": {"rev-vdW-DF2": [-0.8, 1.4, 3.0], "r²SCAN+rVV10": [-0.9, 1.4, 3.0], "optB88-vdW": [-1.0, 1.3, 2.9], "RPBE": [-3.9, -1.1, 0.8], "range": [3.1, 2.5, 2.2], "range_without_RPBE": [0.2, 0.1, 0.1]}}, "backward": {"rev-vdW-DF2_zero_point_change_to_the_top_eV": -0.01, "rev-vdW-DF2_prefactor_over_the_top_at_300_°C_per_s": "2.6e+12", "log10_rate_constant_per_s": {"rev-vdW-DF2": [6.9, 7.9, 8.5], "r²SCAN+rVV10": [5.8, 6.9, 7.8], "optB88-vdW": [6.3, 7.4, 8.2], "RPBE": [6.4, 7.5, 8.2], "range": [1.1, 1.0, 0.7], "range_without_RPBE": [1.1, 1.0, 0.7]}}}, "in_rev-vdW-DF2": {"apart": {"CCHCO*": "C to 3 Ir; C to 1 Ir (×2)", "CCHC*": "C to 2 Ir (×2)", "O*": "O to 2 Ir"}, "along_the_path": {"before": {"eV_against_the_top_on_the_structures_mesh": -1.08, "parting_C4–O5_Å": 1.33, "bonded": "C to 3 Ir; C to 1 Ir; C to 2 Ir; O to 1 Ir"}, "top": {"eV_against_the_top_on_the_structures_mesh": 0.0, "parting_C4–O5_Å": 2.06, "bonded": "C to 2 Ir (×2); C to 1 Ir; O to 2 Ir"}, "after": {"eV_against_the_top_on_the_structures_mesh": -0.52, "parting_C4–O5_Å": 3.09, "bonded": "C to 2 Ir (×2); O to 2 Ir"}}, "at_the_top": {"bonds_to_the_slab_Å": {"C1–Ir(s)": [1.96, 1.97], "C2–Ir(s)": [2.27], "C4–Ir(s)": [1.92, 2.05], "O5–Ir(s)": [2.0, 2.02]}, "own_bonds_Å": {"C1–C2": 1.47, "C2–H3": 1.09, "C2–C4": 1.42}, "bader_charge_e": -1.1, "bader_charges_e": {"C1": -0.29, "C2": -0.05, "H3": 0.12, "C4": -0.17, "O5": -0.71}, "work_function_eV": {"clean": 5.81, "with_it": 5.55}, "d_band_centre_of_the_bonded_atoms_when_clean_eV": -2.02, "largest_move_of_a_slab_atom_Å": 0.18, "wavenumbers_cm-1": "332i 246 328 368 396 448 455 508 540 606 758 1033 1138 1216 3090", "structure_Å": "C1 0.00 0.00 1.35; C2 -0.41 1.25 2.02; H3 -1.03 1.27 2.91; C4 0.25 2.33 1.37; O5 0.10 4.38 1.47; Ir(s) -1.30 -0.74 0.09; Ir(s) 1.44 -0.62 0.16; Ir(s) -1.36 2.05 0.12; Ir(s) 1.62 2.10 0.03; Ir(s) -1.30 4.77 0.10; Ir(s) 1.52 4.79 0.09"}}, "run_times": ["a search for a fragment's poses with the learned potential PET-MAD (85 atoms): 954 s on 16 vCPUs (Intel Xeon).", "a search for a step's saddles with the learned potential PET-MAD (85 atoms): 521 s on 16 vCPUs (AMD EPYC).", "rev-vdW-DF2 search for a saddle and its ends in our DFT code, with the learned potential PET-MAD choosing the steps (85 atoms): 833 s on 16 vCPUs (Intel Xeon).", "rev-vdW-DF2 relaxation of a slab in our DFT code (80 atoms): 58 s on 16 vCPUs (Intel Xeon).", "rev-vdW-DF2 single point on a slab in our DFT code, with a search for lower electronic states, 3 runs (80 to 85 atoms): 29 to 641 s each on 16 vCPUs (AMD EPYC).", "r²SCAN+rVV10 single point on a slab in our DFT code, with a search for lower electronic states, 2 runs (80 to 85 atoms): 193 to 347 s each on 16 vCPUs (AMD EPYC, Intel Xeon).", "optB88-vdW single point on a slab in our DFT code, with a search for lower electronic states, 2 runs (80 to 85 atoms): 49 to 304 s each on 16 vCPUs (AMD EPYC, Intel Xeon).", "RPBE single point on a slab in our DFT code, with a search for lower electronic states, 2 runs (80 to 85 atoms): 56 to 197 s each on 16 vCPUs (AMD EPYC, Intel Xeon).", "searches for saddles and their ends with a learned potential, and not DFT (85 atoms): 15 s on one shared H100.", "rev-vdW-DF2 force constants of an adsorbate by finite differences in our DFT code (85 atoms): 1,829 s on 16 vCPUs (Intel Xeon)."]}